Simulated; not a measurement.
{"formula": "Na2PtH6", "space_group": "Fm-3m", "property": "point defect", "of": {"defect": "interstitial Pt"}, "method": {"name": "HSE06 supercell at one k-point, with the atoms held where r²SCAN left them after a search in PBEsol, and corrected for its size", "program": "VASP 6.6.1, with our DFT code for the band gap and the permittivities, and pydefect 0.10.1 for the correction"}, "notes": ["Where Pt has a partly filled d or f shell, its levels are less sure, since its structures and spins come from semilocal functionals, and a hybrid too can misplace such a shell.", "Each charge's spin was chosen at a k-point that splits degenerate levels, and in PBEsol unless another came close there, so a higher one may be the true one. Only its likeliest places were calculated, so a lower one may have been missed. Only the nearest neighbours are listed, so longer bonds may be left out.", "The remaining notes are on the crystal's structure and ground state.", "The gap in r²SCAN is typically 20 to 30% too narrow, by our tests.", "With spin–orbit coupling a gap in r²SCAN is usually too narrow, so it needn't be nearer the real one than the gap without."], "caution": "Some of these results are doubtful; see the notes after them.", "structure": {"cell": {"a": 7.266}, "sites": [["Na", "8c", 0.25, 0.25, 0.25], ["Pt", "4a", 0, 0, 0], ["H", "24e", 0.2251, 0, 0]], "relaxed_in": "r²SCAN", "starting_structure": "a calculated one from the Materials Project"}, "values": {"host_band_gap_eV": 4.61, "stable_charges": [3, 2, 1, 0, -1], "transition_levels": [{"charges": "+3/+2", "above_valence_band_eV": 0.74, "below_conduction_band_eV": 3.86}, {"charges": "+2/+1", "above_valence_band_eV": 2.01, "below_conduction_band_eV": 2.59}, {"charges": "+1/0", "above_valence_band_eV": 2.73, "below_conduction_band_eV": 1.87}, {"charges": "0/-1", "above_valence_band_eV": 4.19, "below_conduction_band_eV": 0.41}]}, "ground_state": {"method": "r²SCAN", "program": "our DFT code", "energy_above_hull_meV_per_atom": 0, "magnetic_order": "none"}, "notes_on_the_results": {"notes": ["Charges from +4 to −2 were calculated, in a supercell of 72 atoms whose images lie 10.3 Å apart. There, at one mean-value k-point, away from Γ, VASP relaxed 17 defect structures with PBEsol, and then, with r²SCAN, the best at each charge that the defect held. A relaxation stops, often at its first step in the second functional, once it is predicted to gain under 4 meV more in the first or 8 meV in the second, and that gain is counted. One that runs out of steps may have up to 50 meV left. The size correction (after Kumagai and Oba) uses a static permittivity of 6.6.", "VASP then ran HSE06 on six of the defect's structures and on the perfect cell, with the atoms held. Those are the states that were stable in r²SCAN or might become so, with any other spin that lay lowest in PBEsol but that neither of the two could hold, and the hybrid hasn't tested any other charge. The valence-band top is the perfect cell's highest level, moved by r²SCAN's step from its k-point to the true top, and the gap of 4.6 eV is HSE06's by our DFT code. These values leave out spin–orbit coupling, which narrows the ground state's gap by 0.15 eV.", "As the Fermi level rises through the gap, the defect's charge goes from +3 to +2, then +1, then 0, then −1. (+3/+2) lies 0.74 eV above the valence-band top and 3.86 eV below the conduction-band bottom. (+2/+1) lies 2.01 eV above the valence-band top and 2.59 eV below the conduction-band bottom. (+1/0) lies 2.73 eV above the valence-band top and 1.87 eV below the conduction-band bottom. (0/−1) lies 4.19 eV above the valence-band top and 0.41 eV below the conduction-band bottom.", "Counting from the valence-band top, the study from r²SCAN's energies, in the same gap, has (+3/+2) at 0.67 eV; (+2/+1) at 1.98 eV; (+1/0) at 2.64 eV; (0/−1) at 3.99 eV; (−1/−2) at 4.46 eV.", "At a charge of +3, with one unpaired electron and 44% of the atoms' spin on one Pt, it has 6 H at 1.68 to 1.77 Å. At a charge of +2, with two unpaired electrons and 49% of the atoms' spin on one Pt, it has 6 H at 1.79 Å. At a charge of +1, with one unpaired electron and 54% of the atoms' spin on one Pt, it has 6 H at 1.78 to 1.86 Å. At a charge of 0, it has 6 H at 1.84 to 1.90 Å. At a charge of −1, with one unpaired electron and 52% of the atoms' spin on three Pt, it has 6 H at 1.85 to 1.89 Å.", "In the study in r²SCAN, the last hole at a charge of +3 is bound hardly more deeply, if at all, than one that traps itself in the perfect crystal, which gains 1.07 eV with its self-interaction avoided. So it may belong or pass to the host, and that charge may not be stable. In such a compound of Pt, HSE06's gap may be too wide as well as too narrow, and the levels' depths err with it."], "on_the_method": {"known_error": "This sort of defect wasn't checked systematically, but donors' levels deeper than 0.1 eV were 0.3 eV from measured ones on average, and anion vacancies' 0.5 eV."}}, "run_times": {"this_property": ["Our DFT code, r²SCAN single point (9 atoms, 5×5×5 k-mesh): 3 s on 4 vCPUs (Intel Xeon 6975P-C).", "Our DFT code, HSE06 single point with band energies (9 atoms, 4×4×4 k-mesh, bands at 1 k-point): 6 s on 16 vCPUs (Intel Xeon).", "Our DFT code, r²SCAN single point with band energies (9 atoms, 6×6×6 k-mesh, bands at 4 k-points): 5 s on 4 vCPUs (Intel Xeon).", "Our DFT code, r²SCAN DFPT Γ-point phonons, permittivity and Born charges with their ground state (9 atoms, 5×5×5 k-mesh, further k-points of its own for the field's response): 14 s on 4 vCPUs (Intel Xeon).", "pydefect, finite-size charge corrections, 26 runs: 2 to 3 s each on 4 vCPUs (AMD EPYC), summing to 62 s.", "Its runs, timed or not, include those on the perfect crystal, and the semilocal search for the defect's structures."]}}